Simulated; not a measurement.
{"formula": "Hg2OI", "space_group": "C2/c", "property": "lattice thermal conductivity", "of": {"temperature_K": 600}, "method": {"name": "the phonons' Boltzmann equation with three-phonon, four-phonon and isotope scattering, and wave-like tunnelling between branches, on forces from r²SCAN+rVV10", "program": "The DFT code, phono3py 4.13 and FourPhonon 1.3, with our own scripts for the force constants", "known_error": "In our tests near 300 K, some in PBEsol, crystals that were too anharmonic for this method or had imaginary modes came out at 0.3 to 4 times the measured value."}, "notes": ["An element's sites are numbered in the order in which the structure lists them.", "Wavevectors q are in the reciprocal axes of the conventional cell.", "The values leave out spin–orbit coupling.", "The remaining notes are on the crystal's structure and ground state.", "The gap in r²SCAN+rVV10 is typically 20 to 30% too narrow, by our tests."], "caution": "Some of these results are doubtful; see the notes after them.", "structure": {"cell": {"a": 17.798, "b": 6.985, "c": 6.619, "beta": 101.97}, "sites": [["Hg", "8f", 0.0735, 0.161, 0.2772], ["Hg", "8f", 0.2477, 0.0978, 0.7251], ["O", "8f", 0.1966, 0.1453, 0.3359], ["I", "8f", 0.1115, 0.3293, 0.8157]], "relaxed_in": "r²SCAN+rVV10", "starting_structure": "a measured one from the Crystallography Open Database"}, "values": {"conductivity_W_per_m_K": null}, "ground_state": {"method": "r²SCAN+rVV10", "program": "dft", "energy_above_hull_meV_per_atom": 0, "magnetic_order": "none"}, "notes_on_the_results": {"notes": ["The conductivity isn't settled, since in displacements as large as thermal motion's at 600 K the cubic forces are 30.7% of the harmonic ones, and we trust force constants of the lattice at rest only up to 30%. The fitted force constants give no imaginary phonon.", "Its phonons' widths are on average 12.3% of their frequencies, where we trust this perturbation theory only up to 8%. Without four-phonon scattering, whose calculated rates are unsure once they are so high, the mean width would be 8.1%. The solution itself came to 0.45 W/(m K), as a mean over directions. That and the figures below may be far off, and count as no values. In our tests, crystals that were too anharmonic mostly came out at 0.4 to 0.9 times their measured conductivities, but CuI at 4 times. The force constants were fitted to the forces in 86 randomly displaced supercells, with Born charges found by perturbation theory with r²SCAN.", "By direction, the solution came to 0.63 W/(m K) along a, 0.49 along b and 0.25 along c, and its principal values are 0.23, 0.49 and 0.63. The lowest lies 1° from the normal to a and b.", "The heat capacity is 1.61 MJ/(m³ K). In displacements as large as classical thermal motion's, the cubic forces are 31% of the harmonic ones. The strongest bonds set that figure, which says little of a loosely held atom. Over all the modes, most of which carry little heat, the phonons' widths are on average 12.3% of their frequencies, and would be 8.1% without four-phonon scattering. Four-phonon collisions make 29% of the scattering of those that carry the heat.", "Half of the heat is carried by phonons below 38 cm⁻¹, and nine tenths below 247, in a spectrum that reaches 534 and whose widest gap runs from 317 to 415. Half is carried by free paths of over 1.3 nm, in modes that hold 5.5% of the heat capacity. Half is carried by phonons that are faster than 1.0 km/s, and half by those that live longer than 1.3 ps. These medians follow whichever modes still carry the heat, so more scattering can raise them. Those figures are of the mean over directions. In the worst one, half of the heat is carried by modes that hold 0.95% of the heat capacity, and the carriers' velocities have a median component that way of 0.67 km/s, and their lifetimes a median of 2.9 ps. In the best, those are 3.7%, 0.82 km/s and 1.2 ps.", "By frequency, in steps of 50 cm⁻¹ from zero, the shares of the heat are 56, 15, 17, 1, 1 and 5%, with 5% above 300. By branch, counted from the lowest at each wavevector, the first 6 carry 16, 15, 6, 4, 3 and 2%, and the other 42 together 53%.", "These are the 8 modes with the largest shares of the heat on this mesh of 486 wavevectors, each with its number of equivalent wavevectors, its frequency, speed and lifetime, and their joint share: branch 2 at q = (1/3, 1/9, 0), ×4, 11 cm⁻¹, 1.4 km/s, 11 ps, 1.3%; branch 3 at q = (0, 1/9, 0), ×2, 14 cm⁻¹, 2.6 km/s, 5.8 ps, 1.2%; branch 3 at q = (0, 0, 1/9), ×2, 12 cm⁻¹, 1.9 km/s, 9.2 ps, 1.1%; branch 3 at q = (0, 1/9, 1/9), ×4, 17 cm⁻¹, 2.1 km/s, 4.1 ps, 1.1%; branch 2 at q = (0, 1/9, 0), ×2, 5 cm⁻¹, 1.0 km/s, 32 ps, 1.0%; branch 1 at q = (0, 1/9, 1/9), ×4, 7 cm⁻¹, 0.97 km/s, 19 ps, 1.0%; branch 1 at q = (0, 0, 1/9), ×2, 4 cm⁻¹, 0.83 km/s, 42 ps, 1.0%; branch 2 at q = (1/3, 0, 0), ×2, 5 cm⁻¹, 0.91 km/s, 27 ps, 0.8%. The modes nearest Γ also stand for the longer waves that the mesh misses, so their shares, and those of the lowest frequencies, depend on the mesh. The four-phonon rates are sampled at random, so the lifetime and share of a mode that is scattered mostly that way can be far off.", "It would be 24% higher without four-phonon scattering, the same with one isotope of each element, and 1% lower by relaxation times, which treat every collision as resisting the flow. Tunnelling between modes gives 49% of it, or 0.22 W/(m K), which is left out of the shares of the heat above. Our own correction for the longest sound waves, which phono3py's mesh samples poorly, gives 4% of the conductivity. In grains of 100 nm, whose walls scatter every phonon, it is 0.44 W/(m K), or 98% as much. That includes 0.22 W/(m K) of tunnelling, which was calculated again with the walls' scattering added to the modes' widths. Of the heat in those grains, tunnelling aside, half is carried below 42 cm⁻¹ and nine tenths below 253, and the lowest three branches carry 36%. With tunnelling, the conductivity within such a grain is 0.62 W/(m K) along a, 0.48 along b and 0.24 along c. Tunnelling isn't calculated again for the mean values without four-phonon scattering and with one isotope of each element, but is held at 0.22 W/(m K).", "By the fitted force constants, the lowest optical mode at Γ is 21 cm⁻¹, with 76% of its kinetic energy on Hg (48% on Hg1 and 28% on Hg2) and 22% on I; and the lowest mode of the waves that double the cell, at the zone-boundary point q = (1, 0, 0), is 13 cm⁻¹, moving the atoms mostly along c, with 72% of its kinetic energy on Hg (63% on Hg2) and 24% on I. Under 40 cm⁻¹ the fit can be off by tens of cm⁻¹, and can hide a weak instability. A mode can be low because its atoms are heavy, so these shares needn't show which atom is held most loosely.", "At 600 K its phonons are strongly damped. Heat then also shifts their frequencies, which is left out, and can change the value by a third or more.", "A separate calculation of its harmonic spectrum, by frozen waves, found no imaginary mode at its own wavevectors.", "The remaining notes are on the crystal's structure and ground state.", "An estimate puts this formula's other structure higher. It rests on a stored DFT result in the DFT code's r²SCAN+D4, shifted by a fit to the scale of the DFT code's r²SCAN+rVV10. Only the shift depends on a structure that a learned potential relaxed."]}, "run_times": {"this_property": ["Drawing of randomly displaced supercells: 1 s on 4 vCPUs (Intel Xeon).", "r²SCAN+rVV10 single point, 90 runs: from 10 s (64 atoms, 4 k-points) to 1.8 min (80 atoms, 12 k-points) on 16 vCPUs, summing to 57 min.", "r²SCAN DFPT permittivity and Born charges with their ground state (16 atoms, 60 k-points, further k-points of its own for the field's response): 1.9 min on 16 vCPUs (Intel Xeon).", "phono3py and FourPhonon, phonon Boltzmann transport with three-phonon scattering and randomly sampled four-phonon processes, after a fit of force constants to given forces (16 atoms, 486 three-phonon q-points): 5.6 min on 16 vCPUs (AMD EPYC).", "Together these used 17 vCPU-hours."]}}